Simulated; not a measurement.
{"formula": "CaCoAuP", "space_group": "P4/nmm", "property": "orbital make-up of the electronic states", "method": {"name": "r²SCAN, with Löwdin's projections of the states", "program": "our DFT code", "known_error": "In our tests on 61 crystals, our DFT code and VASP agreed within 0.05 eV on a centre and 1 point on a share nine times in ten, but another choice of orbitals often changes a share by 10 to 60% of itself, and typically moves a centre by 0.1 eV, or by 0.3 for an early metal's d and 0.7 for a metal's p."}, "notes": ["Our DFT code projects the states on free atoms' orbitals, made orthogonal by Löwdin's method, and our own script averages over energy, so counts and shares are approximate.", "A shell's centre is the mean energy of the middle 80% of its filled states, over all its element's atoms, and its marks are the means around their 10% and 90% points. Its count includes its share of the bonds, so a formally empty shell has one too.", "Energies are from the Fermi level, and states are counted down to −12 eV, or −17 for P 3p. A shell may have gaps between its marks, so its centre is a mean and needn't be a level. Weight in a distant band can pull a mark far out, and the centre too.", "Densities of states are of both spins, and are converged to about 5%, except beside narrow peaks and in dips. Those at the Fermi level are averaged over about 0.1 eV, so beside a steep edge they take in its tail.", "The rest of the states lies in shells that aren't named, such as most elements' outer s, or in no orbital, as between the atoms. Most metals' empty p shells aren't projected on, so their neighbours' counts and shares take in part of that weight.", "The empty d shell of Ca is projected on for the shares, and not for the counts.", "The d shell of Ca is wide enough to take in part of the neighbours' states, so its weight at the Fermi level can be too high.", "These states are calculated without spin–orbit coupling, which would split Au 5d.", "The remaining notes are on the crystal's structure and ground state.", "r²SCAN puts the magnetic metals Cr, Fe and Co too low in energy beside many of their compounds, so one that has been made can seem unstable, most of all where that element is among its competing phases.", "r²SCAN can give a metal moments that are too large, or that the real one lacks, and can choose the wrong order."], "caution": "The crystal's structure or ground state is in some doubt; see the notes after the results.", "values": {"filled_shells": {"Co 3d": {"electrons_per_atom": 8.0, "centre_eV": -2.24, "lower_mark_eV": -4.6, "upper_mark_eV": -0.7}, "Au 5d": {"electrons_per_atom": 9.8, "centre_eV": -4.65, "lower_mark_eV": -6.2, "upper_mark_eV": -3.1}, "P 3p": {"electrons_per_atom": 4.1, "centre_eV": -4.31, "lower_mark_eV": -6.0, "upper_mark_eV": -1.5}}, "states_at_the_fermi_level_per_eV_per_atom": 0.5, "mean_states_per_eV_per_atom_in_ranges_from_the_fermi_level": {"−1.5 to 0 eV": 0.66, "−0.3 to 0 eV": 0.54, "0 to 0.3 eV": 0.47, "0 to 1.5 eV": 0.48}, "shares_at_the_fermi_level_percent": {"Co 3d": 38, "Ca 3d": 18, "P 3p": 18, "Au 5d": 3, "the rest": 24}, "states_at_the_fermi_level_per_eV_per_atom_of_its_element": {"Ca 3d": 0.36, "Co 3d": 0.76, "Au 5d": 0.051, "P 3p": 0.36}}, "structure": {"origin_choice": 2, "cell": {"a": 3.813, "c": 9.95}, "sites": [["Ca", "2c", 0.25, 0.25, 0.2503], ["Co", "2a", 0.75, 0.25, 0], ["Au", "2b", 0.75, 0.25, 0.5], ["P", "2c", 0.25, 0.25, 0.8867]], "relaxed_in": "r²SCAN", "starting_structure": "a calculated one from the Alexandria database"}, "ground_state": {"method": "r²SCAN", "program": "our DFT code", "energy_above_hull_meV_per_atom": 48, "magnetic_order": "antiferromagnetic", "kind_of_order_is_decided_in_this_method": false}, "notes_on_the_results": {"notes": ["Within 1.5 eV of the Fermi level the density of states, per eV and atom and averaged over about 0.1 eV, is highest (1.20) at the lower end of that range. Within 1.5 eV of the Fermi level it is lowest (0.34) at +0.45 eV.", "The remaining notes are on the crystal's structure and ground state.", "The magnetic order is undecided, since the lowest states are too close to rank with confidence."]}, "run_times": {"this_property": ["Our DFT code, r²SCAN single point with density of states, 2 runs (16 atoms, 243 k-points, 1,156-point k-mesh for the density of states, spin-polarised): 46 to 48 s each on 16 vCPUs (AMD EPYC).", "Of these, the runs added for the analysis of the shells (methods run: r²SCAN) used 13 vCPU-minutes.", "Of these, the runs added for the analysis of the Fermi level (methods run: r²SCAN) used 12 vCPU-minutes.", "A calculation may also rest on runs that weren't added for it."]}}